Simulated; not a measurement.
{"formula": "CaAuZn5", "space_group": "Pnma", "property": "relaxed structure and formation energy", "method": {"name": "r²SCAN", "program": "dft", "known_error": "On alloys and other crystals with few anions or none in our tests, it missed measured formation enthalpies by 0.05 eV per atom and volumes by 1.5% on average. Its competing phases and elements may have used any of our builds. Put on one zero, their energies agreed within 0.13 meV per atom in nine of ten, but about one magnetic run in fifty ended in another state."}, "notes": ["A learned potential took the relaxation's first steps, and DFT finished it. No distortion of lower symmetry was looked for, except any that an order of spins or orbitals brings, so the crystal may be unstable against one.", "The values with spin–orbit coupling rest on a further run, with no atom moved. All the others leave it out.", "The hull is built from a list of measured and predicted phases of these elements, in the same method. Most of those were relaxed by a learned potential and then loosely by DFT, which in a few left the potential's cell as it was.", "In our tests the cohesive energies of 22 transition metals missed by 0.4 eV per atom on average, and a compound carries its elements' errors in proportion.", "The states at the Fermi level are averaged over about 0.1 eV.", "A label such as Zn1 counts that element's sites, in the structure's order.", "The formation energy is relative to fcc Ca, fcc Au and hcp Zn.", "Our list of phases has no other structure of this formula, so none was compared."], "structure": {"cell": {"a": 8.337, "b": 5.134, "c": 10.724}, "sites": [["Ca", "4c", 0.2374, 0.25, 0.0635], ["Au", "4c", 0.3619, 0.25, 0.3639], ["Zn", "4c", 0.0902, 0.25, 0.5167], ["Zn", "4c", 0.1913, 0.25, 0.7518], ["Zn", "4c", 0.4447, 0.25, 0.5993], ["Zn", "8d", 0.06, 0.0082, 0.3114]], "relaxed_in": "r²SCAN", "before_relaxation": {"source": "a guess, made by putting other elements into another crystal's structure, and relaxing or resizing it with learned potentials", "space_group": "Pnma", "cell": {"a": 8.396, "b": 5.128, "c": 10.693}, "sites": [["Ca", "4c", 0.2376, 0.25, 0.0657], ["Au", "4c", 0.3623, 0.25, 0.3637], ["Zn", "4c", 0.0876, 0.25, 0.5167], ["Zn", "4c", 0.1935, 0.25, 0.7489], ["Zn", "4c", 0.4491, 0.25, 0.5984], ["Zn", "8d", 0.0612, 0.0081, 0.311]]}}, "values": {"formation_energy_eV_per_atom": -0.342, "energy_above_hull_meV_per_atom": 11, "cohesive_energy_eV_per_atom": 2.18, "band_gap_eV": 0.0, "states_at_fermi_level_per_eV_per_atom": 0.16, "unenhanced_sommerfeld_coefficient_mJ_per_K2_per_mol_of_atoms": 0.38, "density_g_per_cm3": 8.16, "volume_Å3_per_atom": 16.39, "magnetic_order": "none", "formation_energy_with_spin_orbit_eV_per_atom": -0.349, "band_gap_with_spin_orbit_eV": 0.0, "states_at_fermi_level_with_spin_orbit_per_eV_per_atom": 0.16, "dimensions_of_bonding": 3, "is_polar": false, "nearest_neighbours_Å": {"Zn–Zn": 2.48, "Au–Zn": 2.62, "Ca–Zn": 2.98}, "neighbours": {"Ca": "15 Zn at 2.98 to 3.45 Å and 4 Au (1 at 3.23, 1 at 3.39 and 2 at 3.44 Å)", "Au": "10 Zn at 2.62 to 3.06 Å and 4 Ca (1 at 3.23, 1 at 3.39 and 2 at 3.44 Å)", "Zn1": "8 Zn (5 at 2.54 to 2.66 and 3 at 3.00 to 3.08 Å), 1 Au at 2.80 Å and 3 Ca (2 at 2.98 and 1 at 3.06 Å)", "Zn2": "7 Zn at 2.54 to 2.67 Å, 2 Au at 2.87 Å and 3 Ca (2 at 3.32 and 1 at 3.36 Å) [icosahedron]", "Zn3": "5 Zn (4 at 2.60 to 2.67 and 1 at 3.08 Å), 3 Au (1 at 2.62 and 2 at 3.06 Å) and 3 Ca (1 at 3.00 and 2 at 3.01 Å)", "Zn4": "7 Zn at 2.48 to 2.65 Å, 2 Au at 2.79 and 2.86 Å and 3 Ca (1 at 3.25, 1 at 3.29 and 1 at 3.45 Å) [icosahedron]"}, "lowest_mixture_of_other_formulas": [{"formula": "Ca4Zn51", "space_group": "R-3", "share_of_atoms": 0.586, "formation_energy_eV_per_atom": -0.196, "structure_is_from": "the Materials Project"}, {"formula": "Ca3Au4Zn4", "space_group": "Immm", "share_of_atoms": 0.317, "formation_energy_eV_per_atom": -0.619, "structure_is_by_analogy": true}, {"formula": "CaAu2Zn4", "space_group": "P4_2/mnm", "share_of_atoms": 0.097, "formation_energy_eV_per_atom": -0.439, "structure_is_from": "Alexandria"}], "energy_above_that_mixture_meV_per_atom": 11}, "notes_on_the_results": {"notes": ["The relaxed crystal is itself among the listed phases, one built by analogy with a form of CaMgZn₅.", "No lower state came from starting with parallel spins."]}, "run_times": {"relaxation_and_ground_state": ["The learned potential PET-MAD, first guess at the structure, which DFT may not use (28 atoms): 10 s on 4 vCPUs (AMD EPYC).", "r²SCAN single point (28 atoms, 24 k-points, spin-polarised): 30 s on 4 vCPUs (Intel Xeon).", "r²SCAN single point, 4 runs (28 atoms): from 16 s (90 k-points, light settings) to 42 s (90 k-points, spin-polarised, light settings) on 16 vCPUs, summing to 1.7 min.", "r²SCAN relaxation (28 atoms, 96 k-points, 5 steps): 38 s on 16 vCPUs (Intel Xeon).", "r²SCAN single point with band energies (28 atoms, 96 k-points, bands at 126 k-points): 81 s on 16 vCPUs (Intel Xeon).", "r²SCAN single point with density of states (28 atoms, 54 k-points, 432-point k-mesh for the density of states): 49 s on 16 vCPUs (Intel Xeon).", "r²SCAN+SOC single point with density of states (28 atoms, 54 k-points, 432-point k-mesh for the density of states): 2.3 min on 16 vCPUs (Intel Xeon).", "Together these used 1.9 vCPU-hours."]}}